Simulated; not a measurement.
{"formula": "Sm3Cu4Ge4", "space_group": "Immm", "property": "Bader charges", "method": {"name": "r²SCAN, with Bader's analysis of the density", "program": "our DFT code", "known_error": "In our tests on ten compounds of lanthanides with 4f in the core, our DFT code's charge on the lanthanide was 0.03 to 0.08 e higher than VASP's, and no other element's differed by more."}, "notes": ["Sites are numbered by element in the order of the structure's list, and are given only where an element's atoms differ by 0.05 e or more.", "A Bader charge is not an oxidation state: in a salt it's usually smaller, and in an alloy it also counts how the atoms share the space.", "Our own script averages the atoms' charges, and gives any maximum of the density on a bond between two like atoms of a non-metal or metalloid to those atoms.", "Electrons between the atoms, as in an electride, count as an atom's unless the density has a maximum there.", "The remaining notes are on the crystal's structure and ground state.", "Sm is calculated as trivalent, with its 4f electrons held in the core, so their moment and levels are left out. Its PAW file is pslibrary's, regenerated with an added f projector that was set by agreement with VASP."], "structure": {"cell": {"a": 4.255, "b": 6.663, "c": 14.108}, "sites": [["Sm", "2a", 0, 0, 0], ["Sm", "4j", 0.5, 0, 0.3673], ["Cu", "8l", 0, 0.3139, 0.3334], ["Ge", "4h", 0, 0.1886, 0.5], ["Ge", "4i", 0, 0, 0.2162]], "relaxed_in": "r²SCAN", "starting_structure": "a calculated one from the Materials Project"}, "values": {"mean_charges_e": {"Sm": 1.51, "Cu": -0.22, "Ge": -0.92}, "charges_of_unlike_sites_e": {"Ge1": -1.05, "Ge2": -0.78}, "mean_basin_volumes_Å3": {"Sm": 18.2, "Cu": 14.8, "Ge": 21.6}}, "ground_state": {"method": "r²SCAN", "program": "our DFT code", "energy_above_hull_meV_per_atom": 0, "magnetic_order_without_4f_moments": "none"}, "run_times": {"this_property": ["Our DFT code, r²SCAN single point with Bader charges (11 atoms, 480 k-points): 54 s on 4 vCPUs (AMD EPYC)."]}}